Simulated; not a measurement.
{"formula": "C15H17N3O", "space_group": "P-1", "property": "electric field gradients and quadrupole couplings", "method": {"name": "r²SCAN+rVV10", "program": "dft", "known_error": "In our tests on 74 crystals, 83 quadrupole couplings of various elements lay typically 10% from the measured ones, and within 25% four times in five, though small ones can be far off."}, "notes": ["The gradients are for atoms at rest. Vzz is the tensor's principal value of largest size. A coupling is the size of eQVzz/h, for the isotope's tabulated quadrupole moment Q (Stone, IAEA, INDC(NDS)-0833, 2021). A site's number counts its element's sites in the structure's order.", "Our tests had no ²H, and no ¹⁴N in a molecule. Where water or a CH₃, NH₃ or NH₄ group turns, a measured coupling is an average, and can be far smaller.", "The remaining notes are on the crystal's structure and ground state.", "In a crystal of molecules, the gap in r²SCAN+rVV10 was typically 35 to 45% narrower than by G₀W₀ in our tests."], "caution": "Some of these results are doubtful; see the notes after them.", "structure": {"cell": {"a": 7.51, "b": 8.962, "c": 10.571, "alpha": 94.81, "beta": 111.06, "gamma": 109.74}, "sites": [["C", "2i", 0.0491, 0.2938, 0.1057], ["C", "2i", 0.0715, 0.8404, 0.7351], ["C", "2i", 0.064, 0.2969, 0.3755], ["C", "2i", 0.0766, 0.8448, 0.8693], ["C", "2i", 0.0791, 0.2902, 0.5206], ["C", "2i", 0.177, 0.4331, 0.212], ["C", "2i", 0.185, 0.4339, 0.3457], ["C", "2i", 0.2164, 0.9955, 0.9834], ["C", "2i", 0.2435, 0.4394, 0.6339], ["C", "2i", 0.2548, 0.4284, 0.7778], ["C", "2i", 0.2854, 0.9875, 0.3486], ["C", "2i", 0.3233, 0.851, 0.3165], ["C", "2i", 0.3666, 0.5861, 0.8853], ["C", "2i", 0.3773, 0.9909, 0.694], ["C", "2i", 0.4305, 0.1354, 0.354], ["H", "2i", 0.0727, 0.7298, 0.4789], ["H", "2i", 0.0445, 0.2923, 0.0016], ["H", "2i", 0.107, 0.1815, 0.5447], ["H", "2i", 0.1495, 0.9774, 0.3665], ["H", "2i", 0.1777, 0.0996, 0.9583], ["H", "2i", 0.2083, 0.0917, 0.7518], ["H", "2i", 0.204, 0.9774, 0.0808], ["H", "2i", 0.2231, 0.5521, 0.6148], ["H", "2i", 0.213, 0.7303, 0.3059], ["H", "2i", 0.2731, 0.5414, 0.1919], ["H", "2i", 0.29, 0.5422, 0.4287], ["H", "2i", 0.3006, 0.6735, 0.8472], ["H", "2i", 0.3602, 0.5693, 0.9845], ["H", "2i", 0.3788, 0.0308, 0.9999], ["H", "2i", 0.3994, 0.4593, 0.6402], ["H", "2i", 0.4102, 0.2483, 0.3745], ["H", "2i", 0.471, 0.3609, 0.1005], ["O", "2i", 0.1787, 0.2984, 0.8055], ["N", "2i", 0.2034, 0.9819, 0.7125], ["N", "2i", 0.4012, 0.8514, 0.6674], ["N", "2i", 0.4897, 0.8582, 0.2951]], "relaxed_in": "r²SCAN+rVV10", "starting_structure": "a measured one from the Crystallography Open Database"}, "values": {"sites": {"C1": {"Vzz_1e21_V_per_m2": 2.7, "asymmetry": 0.17}, "C2": {"Vzz_1e21_V_per_m2": -2.54, "asymmetry": 0.39}, "C3": {"Vzz_1e21_V_per_m2": 2.78, "asymmetry": 0.27}, "C4": {"Vzz_1e21_V_per_m2": 2.86, "asymmetry": 0.29}, "C5": {"Vzz_1e21_V_per_m2": 0.85, "asymmetry": 0.68}, "C6": {"Vzz_1e21_V_per_m2": 2.97, "asymmetry": 0.15}, "C7": {"Vzz_1e21_V_per_m2": 2.42, "asymmetry": 0.21}, "C8": {"Vzz_1e21_V_per_m2": 0.77, "asymmetry": 0.67}, "C9": {"Vzz_1e21_V_per_m2": -0.58, "asymmetry": 0.86}, "C10": {"Vzz_1e21_V_per_m2": 5.76, "asymmetry": 0.2}, "C11": {"Vzz_1e21_V_per_m2": 2.09, "asymmetry": 0.15}, "C12": {"Vzz_1e21_V_per_m2": 3.85, "asymmetry": 0.47}, "C13": {"Vzz_1e21_V_per_m2": 0.65, "asymmetry": 0.99}, "C14": {"Vzz_1e21_V_per_m2": 2.24, "asymmetry": 0.27}, "C15": {"Vzz_1e21_V_per_m2": 3.79, "asymmetry": 0.48}, "H1": {"Vzz_1e21_V_per_m2": 2.68, "asymmetry": 0.04, "isotope": "2H", "quadrupole_coupling_size_MHz": 0.185, "highest_NQR_line_MHz": 0.141}, "H2": {"Vzz_1e21_V_per_m2": 2.79, "asymmetry": 0.07, "isotope": "2H", "quadrupole_coupling_size_MHz": 0.193, "highest_NQR_line_MHz": 0.148}, "H3": {"Vzz_1e21_V_per_m2": 2.71, "asymmetry": 0.04, "isotope": "2H", "quadrupole_coupling_size_MHz": 0.187, "highest_NQR_line_MHz": 0.142}, "H4": {"Vzz_1e21_V_per_m2": 2.96, "asymmetry": 0.06, "isotope": "2H", "quadrupole_coupling_size_MHz": 0.204, "highest_NQR_line_MHz": 0.156}, "H5": {"Vzz_1e21_V_per_m2": 2.73, "asymmetry": 0.03, "isotope": "2H", "quadrupole_coupling_size_MHz": 0.189, "highest_NQR_line_MHz": 0.143}, "H6": {"Vzz_1e21_V_per_m2": 3.2, "asymmetry": 0.19, "isotope": "2H", "quadrupole_coupling_size_MHz": 0.221, "highest_NQR_line_MHz": 0.177}, "H7": {"Vzz_1e21_V_per_m2": 2.82, "asymmetry": 0.04, "isotope": "2H", "quadrupole_coupling_size_MHz": 0.195, "highest_NQR_line_MHz": 0.148}, "H8": {"Vzz_1e21_V_per_m2": 2.6, "asymmetry": 0.04, "isotope": "2H", "quadrupole_coupling_size_MHz": 0.18, "highest_NQR_line_MHz": 0.137}, "H9": {"Vzz_1e21_V_per_m2": 2.79, "asymmetry": 0.05, "isotope": "2H", "quadrupole_coupling_size_MHz": 0.193, "highest_NQR_line_MHz": 0.147}, "H10": {"Vzz_1e21_V_per_m2": 2.8, "asymmetry": 0.06, "isotope": "2H", "quadrupole_coupling_size_MHz": 0.193, "highest_NQR_line_MHz": 0.148}, "H11": {"Vzz_1e21_V_per_m2": 2.89, "asymmetry": 0.08, "isotope": "2H", "quadrupole_coupling_size_MHz": 0.2, "highest_NQR_line_MHz": 0.154}, "H12": {"Vzz_1e21_V_per_m2": 2.74, "asymmetry": 0.04, "isotope": "2H", "quadrupole_coupling_size_MHz": 0.19, "highest_NQR_line_MHz": 0.144}, "H13": {"Vzz_1e21_V_per_m2": 2.87, "asymmetry": 0.02, "isotope": "2H", "quadrupole_coupling_size_MHz": 0.198, "highest_NQR_line_MHz": 0.15}, "H14": {"Vzz_1e21_V_per_m2": 2.82, "asymmetry": 0.03, "isotope": "2H", "quadrupole_coupling_size_MHz": 0.195, "highest_NQR_line_MHz": 0.147}, "H15": {"Vzz_1e21_V_per_m2": 2.67, "asymmetry": 0.04, "isotope": "2H", "quadrupole_coupling_size_MHz": 0.185, "highest_NQR_line_MHz": 0.14}, "H16": {"Vzz_1e21_V_per_m2": 2.75, "asymmetry": 0.05, "isotope": "2H", "quadrupole_coupling_size_MHz": 0.19, "highest_NQR_line_MHz": 0.145}, "H17": {"Vzz_1e21_V_per_m2": 2.75, "asymmetry": 0.03, "isotope": "2H", "quadrupole_coupling_size_MHz": 0.19, "highest_NQR_line_MHz": 0.144}, "O": {"Vzz_1e21_V_per_m2": -17.8, "asymmetry": 0.25, "isotope": "17O", "quadrupole_coupling_size_MHz": 11.0, "highest_NQR_line_MHz": 3.26}, "N1": {"Vzz_1e21_V_per_m2": -8.92, "asymmetry": 0.27, "Vzz_axis": "at 80° to the line to its nearest atom, an H", "isotope": "14N", "quadrupole_coupling_size_MHz": 4.41, "highest_NQR_line_MHz": 3.61}, "N2": {"Vzz_1e21_V_per_m2": -8.54, "asymmetry": 0.03, "Vzz_axis": "at 56° to its shortest bond (to C)", "isotope": "14N", "quadrupole_coupling_size_MHz": 4.22, "highest_NQR_line_MHz": 3.2}, "N3": {"Vzz_1e21_V_per_m2": -8.33, "asymmetry": 0.01, "Vzz_axis": "at 55° to its shortest bond (to C)", "isotope": "14N", "quadrupole_coupling_size_MHz": 4.12, "highest_NQR_line_MHz": 3.1}}}, "ground_state": {"method": "r²SCAN+rVV10", "program": "dft", "energy_above_hull_meV_per_atom": 157, "magnetic_order": "none"}, "notes_on_the_results": {"notes": ["By Löwdin's projections, N1's p orbital along the axis of Vzz holds 1.65 electrons, and the two across it 1.22 each on average; N2's p orbital along the axis of Vzz holds 1.60 electrons, and the two across it 1.18 each on average; N3's p orbital along the axis of Vzz holds 1.61 electrons, and the two across it 1.17 each on average. These counts move charge from anions to cations, so they compare only between sites with like neighbours, and to about 0.03 electron. In our tests such counts followed large changes of a gradient, but not always those of about 10%.", "Where the asymmetry is near 1, Vzz's sign and axis say little.", "The remaining notes are on the crystal's structure and ground state.", "Its volume ends 5% smaller than in the measured structure from which it began. The calculation leaves out thermal and zero-point expansion."]}, "run_times": {"this_property": ["r²SCAN+rVV10 single point with electric field gradients (72 atoms, 75 k-points): 43 s on 16 vCPUs (Intel Xeon).", "r²SCAN+rVV10 single point (72 atoms, 75 k-points): 60 s on 16 vCPUs (Intel Xeon).", "Together these used 27 vCPU-minutes."]}}